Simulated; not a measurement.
{"step": "AlI3* → AlI2* + I*", "covered_by": "CH3CH(CH3)O*, 5 in the cell, or 3.6 a nm²", "face": "Al₃Ti(110)", "about": "Part of a network of reactions for the thermal atomic layer deposition of Al3Ti on itself. The slab was cut from the crystal at rev-vdW-DF2's lattice (a = 3.833, c = 8.610 Å), and is 8.1 Å thick, with its lowest 57% of atoms held and Al outermost. In rev-vdW-DF2 it had the lowest surface energy of 23 endings of 9 low-index faces that aren't polar, each in its smallest cell, at chemical potentials midway between those of the film's equilibria with its two neighbouring solids. In rev-vdW-DF2's tests of this slab with Cl, CO and an adatom, a finer k-mesh than the energies' moved an energy of adsorption by up to 0.03 eV (1.9%), a wider cell (where the site was the same) by 0.007 eV (0.5%), and more held layers by 0.07 eV (4.5%), where the percentages are of those energies' mean size.", "method": "Plane-wave PAW DFT in our DFT code. rev-vdW-DF2 made the structures and vibrations, from starts that learned potentials proposed, and r²SCAN+rVV10, optB88-vdW and RPBE are single points on those structures. optB88-vdW is close kin to rev-vdW-DF2, so their agreement shows little. RPBE has no dispersion, so it binds large fragments too weakly, to the slab and to each other. A star marks what is adsorbed. Energies are electronic, with no zero-point energy unless they say so. PET-MAD ran with D3 dispersion. The slab is Al66Ti18, with its lowest 48 atoms held, in a cell of 1.40 nm² by 27.5 Å, with a dipole correction. Its k-mesh is 2×2 shifted for structures and 3×3 shifted for energies, which are extrapolated from a Gaussian smearing of 0.2 eV. Each energy had a search for lower electronic states. rev-vdW-DF2's also tested for a magnet, and the other methods have spin only where it found one. In a bond or a structure the slab's atoms are marked (s) and the layer's (l), and z is from the slab's highest atom under the layer alone. Atoms count as bonded within 1.22 times the sum of their covalent radii plus 0.1 Å, and hollows of different stacking aren't told apart. Wavenumbers are with the slab held still, so by the reduced mass the stretch of a bond to one of its atoms is too low, by up to about half where that atom is much the lighter. The layer is held still too, so the stretch of a heavy atom's bond to one of its light atoms can be several times too low. The layer's copies are spectators, and whatever the equation names is added to them. Every structure has that same count, which stay whole on the slab but are arranged anew, and its energy is taken against the layer alone, as its own search arranged it, which needn't be the lowest way. What is added can squeeze the spectators into the rest of a small cell, which can cost more than on a wide face at this coverage. Only a metal atom that is added, bare or in a complex, may bond to spectators, and not if one of its ligands is their like. Any other bond to one counts as another species, and so as another step. Whether such a layer would form, or last at a process's temperature, isn't tested here. Each reactant and product is at its lowest found, in a cell of its own with the whole layer. But AlI3* was sought by landing the free molecule, so a lower form may lie behind a barrier. A path may pass through such a form, and the values still count from the given one.", "the_layer_alone_in_rev-vdW-DF2": {"copies_by_their_bonds": {"O to 2 Al": 5}}, "search": "The learned potential PET-MAD began 18 scans and 40 guesses with the bonds half made, tried tops in 96 further arrangements of the spectators, and refined the lowest. DFT tried 1 of its lowest paths, and a lower one may exist. Moves between sites, of the spectators too, are taken to be faster than the step.", "known_errors": ["Against 15 barriers of small molecules on Ru, Rh, Ir and NiAl, derived from measurements (three are those of functionals that match molecular beams, one of them RPBE), the mean absolute error was 0.41 eV (46% of the mean size) in rev-vdW-DF2, 0.50 (55%) in r²SCAN+rVV10, 0.35 (39%) in optB88-vdW and 0.16 (18%) in RPBE. On average rev-vdW-DF2 put the 7 from the gas 0.56 eV (77%) too low, the 5 splittings on the surface 0.29 eV (31%) too low and the 3 recombinations 0.28 eV (22%) too high. In rev-vdW-DF2, 29 differences between them of over 0.2 eV (0.87 on average) were 58% off, and 86% had the right sign. So rev-vdW-DF2 missed our pass mark (0.2 eV and 25%, with differences under 50% off and 85% right in sign). RPBE met it. Trends between faces are barely tested. No measured case had a halogen, a precursor or a large ligand, or was on Mo or a silicide.", "In all 26 whole reactions that were checked against tabulated enthalpies (of metal halides, carbonyls and RuO₄), all four methods put the way from the gaseous precursor to the film too far uphill, by a mean 1.6 to 1.9 eV a molecule (47% to 57% of the mean size). Their spread doesn't show this error, and how it's shared among the steps is unknown.", "That check is of clean faces. Among spectators only two values were checked, water's binding among O on Ru and CO's barrier to burning among O on Rh (with 0.44 of a layer, against the measured 0.5), and the mean absolute error was 0.18 eV (20% of the mean size) in rev-vdW-DF2, 0.33 (37%) in r²SCAN+rVV10, 0.18 (21%) in optB88-vdW and 0.27 (30%) in RPBE. These are too few for a pass.", "A lower arrangement may exist. A fragment that is no step's reactant has seldom had such a start.", "Of 161 random states and tops on covered faces, a search twice as long from another seed found one lower by over 0.1 eV for 29 (18%), by 1.12 eV at most, and only a higher one for 25. It found one for 1 of the 2 that had none.", "In 14 random cases with no spin in the narrower cells, VASP's r²SCAN+rVV10 gave the saddles' heights over their two ends within 0.008 eV of this program's on average (1.0% of their mean size), and 0.04 eV at worst."], "outcome": "The top is a saddle that was converged on DFT's forces, with a negative curvature along its mode. DFT relaxations from its two sides gave the structures before and after it. Those could stop at 0.05 eV/Å, so either may be a shelf and no true minimum.", "top_above_the_reactants_eV": {"covered": {"rev-vdW-DF2": 0.0, "r²SCAN+rVV10": -0.03, "optB88-vdW": 0.06}, "clean": {"rev-vdW-DF2": 0.01, "r²SCAN+rVV10": 0.0, "optB88-vdW": 0.0, "RPBE": 0.0}}, "top_above_the_free_molecule_eV": {"covered": {"rev-vdW-DF2": -0.98, "r²SCAN+rVV10": -1.23, "optB88-vdW": -1.01, "RPBE": 1.66, "range": "2.89 eV, 237% of their mean size (0.25 eV without RPBE)", "signs": "differ, but only by RPBE's"}, "clean": {"rev-vdW-DF2": -2.43, "r²SCAN+rVV10": -2.47, "optB88-vdW": -2.37, "RPBE": -1.35}}, "rise_of_the_top_from_the_clean_face_eV": {"rev-vdW-DF2": 1.44, "r²SCAN+rVV10": 1.24, "optB88-vdW": 1.36, "RPBE": 3.01, "range": "1.77 eV, 100% of their mean size (0.20 eV without RPBE)", "signs": "agree"}, "rates": {"about": "By transition-state theory, at kT/h over the highest in free energy of the top and the two sides, with no tunnelling, diffusion or count of equivalent paths. Where two fragments meet, a constant is per site, and is to be multiplied by both coverages. The adsorbate's atoms vibrate harmonically on a rigid slab, with imaginary modes and those under 50 cm⁻¹ raised to that, which understates the entropy of what is loosely bound. They leave out the layer's own vibrations and the entropy of its arrangements. The products apart have no energy here, so no rise to them is counted.", "°C": [200, 300, 400], "forward": {"rev-vdW-DF2_zero_point_change_to_the_top_eV": 0.01, "rev-vdW-DF2_prefactor_over_the_top_at_300_°C_per_s": "4.2e+11", "log10_rate_constant_per_s": {"rev-vdW-DF2": [11.5, 11.5, 11.5], "r²SCAN+rVV10": [11.9, 11.8, 11.8], "optB88-vdW": [10.9, 11.0, 11.1], "RPBE": [13.0, 12.9, 12.7], "range": [2.1, 1.9, 1.6], "range_without_RPBE": [1.0, 0.8, 0.7]}}, "from_the_gas": {"about": "Of an ideal gas that is trapped at every collision, and then either leaves or takes this step, on 15 sites a nm². It assumes a free way to where the path begins, which may be a ready hole in the layer, so the real chance may be orders of magnitude lower.", "collisions_per_site_and_s_at_10_Pa": [4000.0, 3600.0, 3400.0], "log10_chance_per_collision_if_the_way_in_is_free": {"rev-vdW-DF2": [0.0, 0.0, 0.0], "r²SCAN+rVV10": [0.0, 0.0, 0.0], "optB88-vdW": [0.0, 0.0, 0.0], "RPBE": [-24.5, -21.0, -18.6], "range": [24.5, 21.0, 18.6], "range_without_RPBE": [0.0, 0.0, 0.0]}}}, "in_rev-vdW-DF2": {"apart": {"AlI3*": "Al to 4 Al and 1 Ti; I to 1 Al (×2)"}, "along_the_path": {"before": {"eV_against_the_top_on_the_structures_mesh": -0.03, "parting_Al1–I2_Å": 2.83, "bonded": "Al to 4 Al and 1 Ti; I to 1 Al (×2); I to 2 Al; Al to a spectator's O"}, "top": {"eV_against_the_top_on_the_structures_mesh": 0.0, "parting_Al1–I2_Å": 3.04, "bonded": "Al to 4 Al and 1 Ti; I to 1 Al (×2); I to 2 Al; Al to a spectator's O"}, "after": {"eV_against_the_top_on_the_structures_mesh": -0.47, "parting_Al1–I2_Å": 4.37, "bonded": "Al to 4 Al and 1 Ti; I to 2 Al and 1 Ti; I to 1 Al; Al to a spectator's O"}}, "at_the_top": {"bonds_to_the_slab_Å": {"Al1–Ti(s)": [2.67], "Al1–Al(s)": [2.75, 2.95, 2.95, 3.05], "I2–Al(s)": [2.8], "I3–Al(s)": [2.87], "I4–Al(s)": [2.81, 3.22]}, "own_bonds_Å": {"Al1–I2": 3.04, "Al1–I3": 2.85, "Al1–I4": 3.07}, "bader_charge_e": -0.93, "bader_charges_e": {"Al1": 1.03, "I2": -0.67, "I3": -0.66, "I4": -0.64}, "work_function_eV": {"the_layer_alone": 2.86, "with_it": 3.41}, "wavenumbers_cm-1": "38 49 72 80 83 87 94 110 114 165 249 326", "to_the_nearest_spectators_Å": ["Al1–O(l) 1.89", "I4–H(l) 2.53", "I2–H(l) 2.67"], "structure_Å": "Al1 0.00 0.00 1.36; I2 -1.77 2.01 2.80; I3 1.80 1.74 2.71; I4 -2.33 -1.60 2.54; Ti(s) -0.16 0.10 -1.31; Al(s) -1.51 -2.07 -0.12; Al(s) 1.23 2.28 -0.06; Al(s) 1.23 -2.13 0.12; Al(s) -1.55 2.26 0.02; Al(s) -4.18 -2.11 -0.05; O(l) 0.93 -1.53 1.97; H(l) -4.78 -1.02 2.83; H(l) -3.67 3.86 2.49"}}, "notes": ["Where a top lies below the reactants or the products, the barrier is only the rise to the higher of those.", "In RPBE the reactant lies above the free molecule at this structure, so barriers and rates from that state mean little there."], "doubts": ["The barrier to getting through the layer from the gas has no estimate here, and may be what limits this step.", "Some of these results are doubtful; see the notes after them."], "notes_on_the_results": {"doubts": ["In rev-vdW-DF2 2 of 6 starts of AlI3* didn't stay as they were. The lowest of those moved an atom of the surface by 1.9 Å, 0.12 eV below the given state, which may be short-lived.", "On PET-MAD 6 of 56 starts of AlI3* broke up, so it may split where it reaches the slab, as most of those starts put it in a ready hole in the layer. Its state is only the lowest that stayed whole.", "In rev-vdW-DF2 1 of 4 starts of AlI3* on the clean face didn't stay as they were. The lowest of those became AlI2* + I*, 0.07 eV below the given state, which may be short-lived.", "On PET-MAD 12 of 112 starts of AlI3* on the clean face broke up, so it may split as it lands. Its state is only the lowest that stayed whole.", "On a rigid slab the saddle has no imaginary mode, so its lowest one is left out of the rates."]}, "run_times": ["a search for a fragment's layers with the learned potential PET-MAD (216 atoms): 9,091 s on 16 vCPUs (AMD EPYC).", "anneals by molecular dynamics, and relaxations with a learned potential, and not DFT (139 atoms): 122 s on one shared H100.", "relaxations with a learned potential, and not DFT (139 atoms): 2 s on one shared H100.", "rev-vdW-DF2 relaxation of a slab in our DFT code, 5 runs (139 atoms): 170 to 467 s each on 16 vCPUs (AMD EPYC, Intel Xeon).", "rev-vdW-DF2 single point on a slab in our DFT code, with a search for lower electronic states, 3 runs (139 to 143 atoms): 31 to 404 s each on 16 vCPUs (AMD EPYC, Intel Xeon).", "a search for a fragment's poses with the learned potential PET-MAD (88 atoms): 531 s on 16 vCPUs (AMD EPYC).", "a search for a step's saddles with the learned potential PET-MAD, 2 runs (88 to 143 atoms): 859 to 3,417 s each on 16 vCPUs (AMD EPYC, Intel Xeon).", "a search for a fragment's poses among spectators with the learned potential PET-MAD (143 atoms): 1,544 s on 16 vCPUs (Intel Xeon).", "rev-vdW-DF2 search for a saddle and its ends in our DFT code, with the learned potential PET-MAD choosing the steps, 3 runs (143 atoms): 295 to 807 s each on 16 vCPUs (AMD EPYC, Intel Xeon).", "r²SCAN+rVV10 single point on a slab in our DFT code, with a search for lower electronic states, 2 runs (139 to 143 atoms): 138 to 195 s each on 16 vCPUs (AMD EPYC).", "optB88-vdW single point on a slab in our DFT code, with a search for lower electronic states, 2 runs (139 to 143 atoms): 66 to 83 s each on 16 vCPUs (AMD EPYC).", "RPBE single point on a slab in our DFT code, with a search for lower electronic states, 2 runs (139 to 143 atoms): 39 to 114 s each on 16 vCPUs (AMD EPYC, Intel Xeon).", "rev-vdW-DF2 force constants of an adsorbate by finite differences in our DFT code (143 atoms): 361 s on 16 vCPUs (AMD EPYC)."]}